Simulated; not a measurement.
{"formula": "MgSe", "space_group": "Pm-3n", "property": "electric field gradients and quadrupole couplings", "method": {"name": "r²SCAN+rVV10", "program": "dft", "known_error": "In our tests on 74 crystals, 83 quadrupole couplings of various elements lay typically 10% from the measured ones, and within 25% four times in five, though small ones can be far off."}, "notes": ["The gradients are for atoms at rest. Vzz is the tensor's principal value of largest size. A coupling is the size of eQVzz/h, for the isotope's tabulated quadrupole moment Q (Stone, IAEA, INDC(NDS)-0833, 2021).", "The remaining notes are on the crystal's structure and ground state.", "The gap in r²SCAN+rVV10 is typically 20 to 30% too narrow, by our tests."], "structure": {"cell": {"a": 7.28}, "sites": [["Mg", "6c", 0.25, 0, 0.5], ["Se", "6d", 0.25, 0.5, 0]], "relaxed_in": "r²SCAN+rVV10", "starting_structure": "a calculated one from the Alexandria database"}, "values": {"sites": {"Mg": {"Vzz_1e21_V_per_m2": -1.24, "asymmetry": 0.0, "Vzz_axis": "along ⟨100⟩", "isotope": "25Mg", "quadrupole_coupling_size_MHz": 5.95, "highest_NQR_line_MHz": 1.79}, "Se": {"Vzz_1e21_V_per_m2": -3.02, "asymmetry": 0.0}}}, "ground_state": {"method": "r²SCAN+rVV10", "program": "dft", "energy_above_hull_meV_per_atom": 147, "magnetic_order": "none"}, "notes_on_the_results": {"notes": ["Among the atoms of Mg, Vzz lies along 3 different directions.", "The remaining notes are on the crystal's structure and ground state.", "The crystal lies 147 meV per atom above another structure of this formula, a measured one (COD 9008673) in space group Fm-3m."]}, "run_times": {"this_property": ["r²SCAN+rVV10 single point with electric field gradients (12 atoms, 5×5×5 k-mesh): 18 s on 4 vCPUs (Intel Xeon)."]}}